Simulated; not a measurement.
{"material": "amorphous Si₅₉Ca₄₁ oxide", "family": "silicate glasses and oxynitrides", "design": {"base": "Si", "second": "Ca", "second_percent": 41, "third": null, "third_percent": 0, "fourth": null, "fourth_percent": 0, "nitrogen": 0}, "nominal_atomic_percent": {"Ca": 15.83, "O": 61.39, "Si": 22.78}, "method": "One cell of this glass, which learned potentials quenched from the melt and DFT then relaxed. One cell's values scatter about the glass's. Springs kept the hot anions from pairing. So fast a quench leaves more disorder than a real glass has, and the composition may really crystallise or unmix. VASP then calculated the cells in r²SCAN+rVV10 at one k-point, without spin. A cell counts as relaxed if no force is over 0.15 eV/Å. A learned potential proposes how the ions follow a strain or a field, and directions in which it slides are pinned. That can leave one cell's modulus a fifth too high. The moduli are Voigt's averages, an upper bound. Neighbours are counted within 1.32 times the cation's usual distance to its three nearest anions, and their means are over the cations. The mean bond length averages each kind of bond's median. The formation energy is from the elements' crystals and molecules, whose runs had their own cutoff and k-meshes, with no correction. The electrons' responses are plain r²SCAN's. The spectrum is of independent electrons on a finer mesh, with the empty bands raised by HSE06's shift. Tauc's line is fitted where α is 30,000 to 200,000 per cm, and no gap is given where it ends well below the cells' lowest transitions. The index is at 633 nm, from ε∞ in a finite field, with that spectrum's dispersion.", "check_against_measurements": {"summary": "Against measurements on dense films and bulk glasses of oxides and oxynitrides, this method's mean error, and its root-mean-square error in a change, were: density 1% low and 5% (45 cases); Young's modulus 18% low and 21% (29 cases); index 1% high and 3% (34 cases); dielectric constant κ 3% low and 37% (76 cases); Tauc gap 13% low and 23% (31 cases, and 1 with no value). Over amorphous materials of all sorts, they were 1% high and 2% for 50 bond lengths, and 1% high and 13% for 53 coordination numbers. No formation energy or thermal conductivity was compared.", "properties": {"density": {"bar": "met", "least_change_taken_as_resolved": "12%"}, "Young's modulus": {"bar": "missed, with an error in a change of 21% (23% among films), against a bar of 11% and 64% for predicting no change", "least_change_taken_as_resolved": "26%"}, "refractive index": {"bar": "missed, with an error in a change of 4.1% among films, against a bar of 3.5% and 19% for predicting no change", "least_change_taken_as_resolved": "7%"}, "dielectric constant κ": {"bar": "missed, with an error in a change of 37% (45% among films), against a bar of 15% and 90% for predicting no change", "least_change_taken_as_resolved": "57%"}, "Tauc gap": {"bar": "missed, with an error in a change of 23%, against a bar of 9% and 39% for predicting no change", "least_change_taken_as_resolved": "26%"}, "mean bond length": {"bar": "missed, with an error in a change of 2.7% among films, against a bar of 2% and 22% for predicting no change", "least_change_taken_as_resolved": "4%"}, "mean coordination number": {"bar": "missed, with an error in a change of 13% (15% among films), against a bar of 10% and 69% for predicting no change", "least_change_taken_as_resolved": "17%"}}}, "atoms_in_the_cell": {"Ca": 16, "O": 62, "Si": 23}, "density_g_per_cm3": 2.549, "youngs_modulus_gpa": 63.908, "mean_coordination": 4.846, "mean_bond_length_angstrom": 2.006, "formation_energy_ev_per_atom": -3.14, "static_dielectric_constant": 6.696, "refractive_index": 1.572, "tauc_gap_ev": 6.474, "bulk_modulus_gpa": 43.763, "shear_modulus_gpa": 25.428, "electronic_dielectric_constant": 2.434, "hse06_gap_between_levels_at_gamma_ev": 5.516, "failures": [], "structure_from_the_learned_potential": {"cubic_cell_side_angstrom": 11.436, "positions_angstrom": {"Ca": [[7.191, 7.137, 5.426], [2.223, 0.335, 1.176], [6.007, 6.165, 11.335], [6.1, 4.937, 3.009], [0.985, 2.245, 10.012], [11.099, 9.508, 1.065], [6.2, 2.644, 10.024], [6.682, 10.604, 4.605], [3.714, 8.181, 8.466], [9.877, 11.199, 9.439], [11.105, 4.25, 6.842], [5.044, 9.442, 1.938], [3.337, 2.766, 4.812], [6.03, 1.698, 1.917], [1.225, 0.406, 7.006], [2.947, 8.478, 4.66]], "O": [[1.507, 3.894, 8.289], [0.836, 10.469, 2.72], [7.606, 1.738, 0.142], [10.733, 7.478, 8.133], [10.464, 9.182, 10.276], [8.656, 8.994, 1.544], [9.478, 2.314, 4.274], [7.585, 10.327, 10.921], [6.414, 9.071, 6.358], [7.254, 6.525, 1.78], [8.037, 7.737, 7.958], [0.782, 1.966, 0.877], [11.399, 6.169, 3.938], [9.615, 2.529, 1.642], [1.357, 8.784, 9.081], [4.434, 10.09, 4.166], [2.477, 5.918, 3.572], [4.164, 5.702, 1.518], [6.515, 4.816, 9.566], [2.861, 2.105, 6.964], [0.804, 0.092, 9.28], [10.071, 1.785, 10.455], [4.224, 3.432, 2.806], [5.293, 0.897, 9.029], [7.034, 10.994, 2.127], [3.521, 4.536, 6.327], [9.052, 7.265, 3.481], [4.222, 3.891, 8.66], [2.6, 3.751, 0.658], [7.353, 3.14, 3.003], [0.208, 4.476, 0.209], [5.568, 5.834, 7.302], [6.82, 8.533, 3.484], [3.37, 8.078, 2.445], [9.46, 11.398, 0.843], [10.561, 6.573, 1.469], [9.096, 11.394, 5.45], [3.195, 10.465, 9.085], [10.527, 2.043, 6.699], [1.602, 10.134, 5.343], [8.234, 10.359, 7.764], [9.352, 6.03, 6.395], [4.245, 0.174, 2.071], [2.53, 0.686, 3.937], [4.431, 6.43, 9.599], [10.767, 10.649, 7.377], [3.09, 1.133, 10.635], [5.344, 3.662, 0.498], [3.516, 7.223, 6.42], [5.304, 5.958, 4.795], [1.589, 10.037, 11.371], [5.158, 1.154, 4.349], [1.679, 6.527, 1.103], [4.92, 10.621, 10.965], [9.431, 4.683, 3.097], [0.901, 3.996, 2.696], [6.081, 9.212, 9.0], [0.1, 0.718, 4.736], [9.431, 8.714, 6.084], [1.177, 4.156, 5.228], [0.144, 6.819, 10.457], [5.951, 8.378, 0.12]], "Si": [[4.156, 0.219, 9.866], [8.099, 10.491, 1.052], [4.102, 0.156, 3.682], [8.939, 3.13, 2.979], [4.409, 5.909, 6.136], [1.073, 3.47, 1.194], [4.032, 4.015, 1.326], [10.092, 6.129, 2.992], [5.185, 5.249, 8.798], [9.195, 1.624, 0.347], [1.187, 11.095, 4.135], [2.926, 6.608, 2.133], [1.136, 5.031, 3.93], [0.288, 6.077, 0.419], [10.141, 1.313, 5.335], [9.459, 7.408, 7.154], [6.147, 9.619, 10.595], [7.858, 7.843, 2.469], [1.686, 10.282, 9.796], [9.465, 10.27, 6.615], [11.337, 8.11, 9.497], [2.95, 3.572, 7.628], [7.148, 9.113, 7.769]]}}, "structure_relaxed_by_dft": {"cubic_cell_side_angstrom": 11.408, "positions_angstrom": {"Ca": [[7.162, 7.123, 5.41], [2.235, 0.328, 1.173], [6.015, 6.151, 11.312], [6.067, 4.92, 3.004], [1.008, 2.246, 9.997], [11.079, 9.472, 1.071], [6.203, 2.64, 9.97], [6.652, 10.603, 4.619], [3.706, 8.161, 8.45], [9.864, 11.18, 9.406], [11.063, 4.238, 6.858], [5.032, 9.412, 1.96], [3.35, 2.761, 4.805], [6.007, 1.686, 1.887], [1.216, 0.422, 6.98], [2.916, 8.453, 4.66]], "O": [[1.512, 3.885, 8.288], [0.862, 10.429, 2.706], [7.593, 1.732, 0.129], [10.71, 7.448, 8.097], [10.439, 9.162, 10.244], [8.637, 8.976, 1.537], [9.435, 2.321, 4.273], [7.579, 10.304, 10.888], [6.384, 9.048, 6.346], [7.235, 6.507, 1.797], [8.018, 7.708, 7.935], [0.773, 1.938, 0.888], [11.386, 6.176, 3.927], [9.6, 2.538, 1.638], [1.357, 8.765, 9.042], [4.408, 10.064, 4.178], [2.487, 5.874, 3.57], [4.157, 5.673, 1.508], [6.531, 4.815, 9.534], [2.862, 2.093, 6.953], [0.806, 0.1, 9.248], [10.061, 1.791, 10.421], [4.209, 3.392, 2.778], [5.297, 0.889, 8.969], [7.021, 10.981, 2.124], [3.516, 4.521, 6.313], [9.035, 7.272, 3.487], [4.231, 3.887, 8.64], [2.57, 3.736, 0.651], [7.323, 3.131, 2.971], [0.181, 4.451, 0.213], [5.559, 5.833, 7.276], [6.798, 8.534, 3.481], [3.357, 8.053, 2.449], [9.453, 11.382, 0.845], [10.521, 6.564, 1.46], [9.059, 11.368, 5.44], [3.198, 10.44, 9.055], [10.51, 2.023, 6.695], [1.597, 10.12, 5.344], [8.217, 10.329, 7.748], [9.318, 5.998, 6.352], [4.24, 0.17, 2.082], [2.519, 0.7, 3.935], [4.438, 6.424, 9.584], [10.752, 10.609, 7.352], [3.092, 1.142, 10.595], [5.322, 3.637, 0.461], [3.481, 7.205, 6.417], [5.269, 5.966, 4.768], [1.589, 10.009, 11.337], [5.146, 1.154, 4.371], [1.672, 6.497, 1.105], [4.916, 10.614, 10.939], [9.404, 4.686, 3.106], [0.88, 3.977, 2.705], [6.064, 9.18, 8.987], [0.076, 0.713, 4.697], [9.398, 8.684, 6.052], [1.161, 4.144, 5.243], [0.154, 6.795, 10.421], [5.943, 8.365, 0.145]], "Si": [[4.158, 0.224, 9.823], [8.089, 10.476, 1.049], [4.088, 0.161, 3.695], [8.911, 3.136, 2.974], [4.386, 5.902, 6.118], [1.045, 3.447, 1.204], [4.013, 3.988, 1.299], [10.067, 6.132, 2.994], [5.193, 5.246, 8.776], [9.185, 1.63, 0.344], [1.183, 11.072, 4.124], [2.92, 6.579, 2.133], [1.129, 5.012, 3.937], [0.278, 6.055, 0.417], [10.104, 1.313, 5.322], [9.434, 7.373, 7.118], [6.135, 9.6, 10.577], [7.839, 7.835, 2.472], [1.685, 10.258, 9.761], [9.443, 10.236, 6.592], [11.31, 8.084, 9.459], [2.951, 3.562, 7.619], [7.127, 9.085, 7.753]]}}, "run_times": ["melt and quench on the learned potential PET-MAD-S 1.6 (with VASP's single points, to correct its pressure), 6 runs (101 atoms): 5,665 to 7,943 s each on 4 vCPUs (AMD EPYC).", "r²SCAN+rVV10 relaxation in VASP, 6 runs (101 atoms): 325 to 562 s each on 16 vCPUs (AMD EPYC, Intel Xeon).", "r²SCAN response to a field in VASP, 4 runs (101 atoms): 1,352 to 2,038 s each on 16 vCPUs (AMD EPYC, Intel Xeon).", "r²SCAN response to a field in VASP (again, by damped steps, as the Born charges had missed their sum rule) (101 atoms): 3,876 s on 16 vCPUs (AMD EPYC).", "r²SCAN+rVV10 force constants in VASP, 4 runs (101 atoms): 446 to 1,249 s each on 16 vCPUs (AMD EPYC, Intel Xeon).", "r²SCAN+rVV10 elastic constants in VASP, 5 runs (101 atoms): 855 to 1,158 s each on 16 vCPUs (AMD EPYC, Intel Xeon).", "HSE06 levels in VASP, 4 runs (101 atoms): 156 to 573 s each on 16 vCPUs (AMD EPYC, Intel Xeon).", "r²SCAN optical spectrum in VASP, 4 runs (101 atoms): 409 to 1,372 s each on 16 vCPUs (AMD EPYC, Intel Xeon).", "r²SCAN+rVV10 elastic constants in VASP, with no result: 710 s on 16 vCPUs (Intel Xeon)."]}